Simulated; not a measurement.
{"formula": "MoRh2Ir", "space_group": "Cmcm", "property": "optical response and colour of a metal", "method": {"name": "r²SCAN", "program": "dft", "known_error": "In our tests on 21 metals, its reflectance near 633 nm missed the measured one by 4 percentage points in the median, but by 19 to 28 in copper, TiN and AuAl₂, and in an earlier test by 38 in VN."}, "notes": ["The spectrum is that of independent particles, without local fields or spin–orbit coupling. The free electrons' damping isn't calculated, but taken as 0.1 eV. The transitions between bands are smeared by 0.1 eV, and their lifetimes, which would smooth peaks and dips, are left out.", "A reflectance is a flat surface's at normal incidence, and the colour is that of its mirror reflection in daylight. They and ε are means over polarisations. The film is free-standing and has that mean ε, and the sunlight is AM1.5G. The sphere is far smaller than the wavelength, and a value for a range is a mean over photon energy.", "The lowest plasmon is taken as the first energy at which ε₁ rises through zero with an ε₂ under 2, or under 5 if that zero is sharp. The strongest peak of energy loss can lie far higher. Over 8 eV ε₁ often grazes zero, so the plasmon can be many eV wide, and another zero could have counted. Its energy hasn't been tested against measurement."], "structure": {"cell": {"a": 5.461, "b": 9.5, "c": 4.357}, "sites": [["Mo", "4c", 0, 0.1686, 0.25], ["Rh", "8g", 0.2494, 0.9181, 0.25], ["Ir", "4c", 0, 0.6668, 0.25]], "relaxed_in": "r²SCAN", "starting_structure": "a calculated one from the Open Quantum Materials Database"}, "values": {"unscreened_plasma_energy_of_free_electrons_eV": 5.11, "least_unscreened_plasma_energy_over_polarisations_eV": 4.75, "polarisation_of_plasmon_and_onset": "along a", "lowest_plasmon_eV": 10.43, "interband_onset_eV": null, "reflectance_percent": {"450 nm": 69, "550 nm": 66, "633 nm": 65, "650 nm": 65}, "permittivity_at_633_nm": {"ε1": 11, "ε2": 52}, "interband_ε2": {"0.5 eV": 71, "0.75 eV": 65, "1 eV": 47, "1.25 eV": 44, "1.5 eV": 46, "2 eV": 52, "3 eV": 39, "5 eV": 9.3}, "colour_CIELAB": {"L*": 85, "a*": 1, "b*": -3, "C*": 3}, "sunlight_absorbed_by_an_opaque_piece_percent": 33, "daylight_through_a_10_nm_film_percent": 7, "width_of_hyperbolic_range_eV": 0.0, "absorption_of_a_small_sphere_in_water_um2_per_um3": {"400 to 700 nm": 5.4, "700 to 1350 nm": 2.7}, "mean_interband_ε2_from_800_to_2500_nm": 53}, "ground_state": {"method": "r²SCAN", "program": "dft", "energy_above_hull_meV_per_atom": 3, "magnetic_order": "none"}, "notes_on_the_results": {"notes": ["The free electrons' plasma energy is 5.11 eV (5.3 along a, 4.7 along b and 5.2 along c). The plasmon is given for light polarised along a, where the crystal conducts best. That polarisation's ε₁ first rises through zero at 1.19 eV, but with an ε₂ of 42 that is too damped to count as a plasmon. The lowest zero that is sharp, or has little loss, is the plasmon at 10.43 eV.", "For light polarised along a, the ε₂ of the transitions between bands is already over 1 at 0.3 eV, the lowest energy that is looked at, so no onset is given. A clear window, in which it stays under 1 just above the plasmon, is looked for only where the plasmon lies under 5 eV.", "At 633 nm, depending on the polarisation, it reflects 63% along a, 63% along b and 70% along c, a contrast of 7 points.", "The absorption of a small sphere of it in water has no strong, clear peak between 0.5 and 5 eV, but rises to 38 μm² per μm³ by 5 eV. The sphere's plasmon needs ε₁ near −3.5 and a small ε₂.", "From 2.08 eV to 2.75 eV, ε₁ is negative for one polarisation and positive for another, and that is the widest of several such stretches. But to count as hyperbolic it has to be larger in size than ε₂ in both, and no such range is 0.05 eV wide. Within that stretch it comes nearest at 2.40 eV, where ε is 5.5 + 42i along a, 10 + 44i along b and −13 + 51i along c."]}, "run_times": {"this_property": ["r²SCAN single point with independent-particle optics (8 atoms, 576 k-points, 288-point k-mesh for the optics, 143 bands, k·p interpolation between the k-points): 3.3 min on 4 vCPUs (Intel Xeon)."]}}